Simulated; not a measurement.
{"formula": "Sr2Cu2Ga3", "space_group": "C2/m", "property": "relaxed structure and formation energy", "method": {"name": "r²SCAN", "program": "dft", "known_error": "On alloys and other crystals with few anions or none in our tests, it missed measured formation enthalpies by 0.05 eV per atom and volumes by 1.5% on average. Its competing phases and elements may have used any of our builds. Put on one zero, their energies agreed within 0.13 meV per atom in nine of ten, but about one magnetic run in fifty ended in another state."}, "notes": ["A learned potential took the relaxation's first steps, and DFT finished it. No distortion of lower symmetry was looked for, except any that an order of spins or orbitals brings, so the crystal may be unstable against one.", "The hull is built from a list of measured and predicted phases of these elements, in the same method. Most of those were relaxed by a learned potential and then loosely by DFT, which in a few left the potential's cell as it was.", "In our tests the cohesive energies of 22 transition metals missed by 0.4 eV per atom on average, and a compound carries its elements' errors in proportion.", "The states at the Fermi level are averaged over about 0.1 eV.", "A label such as Ga1 counts that element's sites, in the structure's order.", "The formation energy is relative to fcc Sr (ferromagnetic in r²SCAN, unlike the real metal; the moments lower that metal by about 8 meV per Sr atom), fcc Cu and α-Ga.", "Our list of phases has no other structure of this formula, so none was compared."], "structure": {"cell": {"a": 11.331, "b": 4.134, "c": 7.559, "beta": 123.68}, "sites": [["Sr", "4i", 0.3671, 0, 0.2408], ["Cu", "4i", 0.3766, 0, 0.8036], ["Ga", "2a", 0, 0, 0], ["Ga", "4i", 0.1533, 0, 0.4378]], "relaxed_in": "r²SCAN", "before_relaxation": {"source": "a calculated one from the Alexandria database", "space_group": "C2/m", "cell": {"a": 11.411, "b": 4.171, "c": 7.633, "beta": 123.05}, "sites": [["Sr", "4i", 0.3664, 0, 0.2384], ["Cu", "4i", 0.3746, 0, 0.8021], ["Ga", "2a", 0, 0, 0], ["Ga", "4i", 0.1501, 0, 0.4388]]}}, "values": {"formation_energy_eV_per_atom": -0.321, "energy_above_hull_meV_per_atom": 97, "cohesive_energy_eV_per_atom": 3.16, "band_gap_eV": 0.0, "states_at_fermi_level_per_eV_per_atom": 0.38, "unenhanced_sommerfeld_coefficient_mJ_per_K2_per_mol_of_atoms": 0.89, "density_g_per_cm3": 5.77, "volume_Å3_per_atom": 21.05, "magnetic_order": "none", "dimensions_of_bonding": 3, "is_polar": false, "nearest_neighbours_Å": {"Cu–Ga": 2.48, "Sr–Cu": 3.1}, "neighbours": {"Sr": "4 Cu (1 at 3.10, 2 at 3.31 and 1 at 3.37 Å), 8 Ga at 3.29 to 3.59 Å and 3 Sr (1 at 3.37 and 2 at 3.72 Å)", "Cu": "5 Ga (2 at 2.48, 1 at 2.51 and 2 at 2.65 Å), 1 Cu at 2.72 Å and 4 Sr (1 at 3.10, 2 at 3.31 and 1 at 3.37 Å)", "Ga1": "4 Cu at 2.48 Å, 2 Ga at 2.76 Å and 6 Sr (2 at 3.50 and 4 at 3.59 Å) [icosahedron]", "Ga2": "3 Cu (1 at 2.51 and 2 at 2.65 Å), 3 Ga (1 at 2.76 and 2 at 2.77 Å) and 5 Sr (2 at 3.29, 2 at 3.41 and 1 at 3.48 Å)"}, "lowest_mixture_of_other_formulas": [{"formula": "SrCu2Ga", "space_group": "R-3m", "share_of_atoms": 0.571, "formation_energy_eV_per_atom": -0.279, "structure_is_from": "the Materials Project"}, {"formula": "SrGa2", "space_group": "P6/mmm", "share_of_atoms": 0.429, "formation_energy_eV_per_atom": -0.602, "structure_is_from": "the Materials Project"}], "energy_above_that_mixture_meV_per_atom": 97}, "notes_on_the_results": {"notes": ["No moments survive from a start with parallel spins."]}, "run_times": {"relaxation_and_ground_state": ["The learned potential PET-MAD, first guess at the structure, which DFT may not use (7 atoms): 18 s on 4 vCPUs (AMD EPYC).", "r²SCAN single point, 3 runs (7 atoms): from 11 s (225 k-points, light settings) to 29 s (225 k-points, spin-polarised, light settings) on 4 vCPUs (AMD EPYC), summing to 54 s.", "r²SCAN single point (7 atoms, 672 k-points): 10 s on 16 vCPUs (AMD EPYC).", "r²SCAN relaxation, 2 runs (7 atoms): 11 s (288 k-points, 6 steps) and 19 s (672 k-points, 4 steps) on 16 vCPUs (AMD EPYC).", "r²SCAN single point with band energies (7 atoms, 300 k-points, bands at 418 k-points): 18 s on 16 vCPUs (AMD EPYC).", "Together these used 20 vCPU-minutes."]}}